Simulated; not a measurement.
{"material": "Pm-3m YMg(110) on Fm-3m HgPo(110)", "family": "joints between two conductors", "design": {"substrate": "HgPo", "film": "YMg", "fit": 1}, "method": "One abrupt interface between two stoichiometric slabs in vacuum, at 0 K, with the film strained to the substrate. Indices are on the axes of each space group's standard setting. Each crystal was relaxed beforehand in r²SCAN+rVV10 in VASP. The learned potential PET-MAD ranked its faces and endings, and with D3 chose the arrangement, and but for magnetic metals and some other magnets set the film's thinning and inner displacements and each slab's far face, which DFT holds as they are. r²SCAN+rVV10 in our DFT code (PAW, 480 eV, dipole correction) relaxed up to 6 Å on each side of the interface, and the same atoms of each slab alone, for up to three pairs of endings. The values are those of the pair with the highest work of separation less the cost of its two cuts, which is the potential's less what the bare slabs gain in DFT. That pair's bare substrate is then looked up in a table, made once beforehand, of the slabs that this library's calculations relaxed for the same cut of that face. The lowest in the same cell and on the same k-mesh is taken, unless one on another mesh, or in a smaller cell that tiles this one, is clearly lower. Any with more paired anions is passed over. The table's slab is run as it stands, in this cell and on this k-mesh, and here it's 0.18 J/m² lower than the search's own. So the work of separation, the substrate's bare levels and the contact potential are that slab's. The bare film is the search's own, and may not be its lowest.", "check_against_measurements": {"summary": "The works were compared with published values for 30 pairs. The 6 pairs of solid elements, whose values rest on estimated surface energies, were 0.27 J/m² off (root mean square), but the 24 of a metal on a carbide, nitride or boride, mostly measured as liquid drops and then raised by 28% (the median by which the solid metals' calculated surface energies exceed their liquids' measured surface tensions), were 1.3 J/m² too high on average, and their differences hardly beat predicting none (1.15 against 1.26 J/m²). The work functions of 41 faces, nearly all of elements, were 0.31 eV off, and 0.11 eV too low on average. Works between other compounds, and the distance, are unchecked. About a fifth of the library was added after this comparison: most of its magnets, ordered alloys and semimetals, every crystal of over 24 atoms, and those with Pr, Nd or a noble gas.", "properties": {"work of separation": {"bar": "missed, with an error in a change of 1.18 J/m², against a bar of 0.45 and 1.44 for predicting no change", "least_change_taken_as_resolved": "1.45 J/m²"}, "contact potential": {"bar": "missed, with an error in a change of 0.41 eV, against a bar of 0.30 and 0.82 for predicting no change", "least_change_taken_as_resolved": "0.45 eV"}}}, "warnings": ["Nothing tests how far the two crystals would react in time, or whether this interface could be grown. Other faces, endings or oxygen contents can give very different values."], "caution": "Some of these results are doubtful; see the notes after them.", "substrate": {"formula": "HgPo", "space_group": "Fm-3m", "lattice_lengths_A": [6.222, 6.222, 6.222], "face": "(110)", "cells_in_the_ending": 1, "outer_planes_before_relaxing": "HgPo, HgPo at 2.2 Å", "on_the_relaxed_bare_face": "each element's outermost atom lies at a depth of 0.0 Å for Po and 1.7 Å for Hg", "bare_work_function_eV": 4.41}, "film": {"formula": "YMg", "space_group": "Pm-3m", "lattice_lengths_A": [3.802, 3.802, 3.802], "face": "(110)", "cells_in_the_ending": 1, "outer_planes_before_relaxing": "YMg, YMg at 2.7 Å", "on_the_relaxed_bare_face": "each element's outermost atom lies at a depth of 0.0 Å for Mg and 0.3 Å for Y", "note": "The lattice lengths are the unstrained crystal's, and the bare levels the strained film's.", "bare_work_function_eV": 3.75}, "fit": "4 cells of YMg(110) on 3 of HgPo(110), with [001] along [1-1-2], in 82.1 Å² and 76 atoms; the film is strained by +0.2% and +0.2% in the plane and +0.0% along its normal", "values": {"work_of_separation_J_per_m2": 2.19, "shortest_distance_across_A": 2.93, "contact_potential_eV": -0.66}, "standard_errors": {}, "definitions": {"work_of_separation_J_per_m2": "The energy to part the interface into two relaxed slabs, with the film still strained.", "shortest_distance_across_A": "The shortest distance between an atom of the substrate and one of the film.", "contact_potential_eV": "The film's work function less the substrate's, on the bare faces that join."}, "search": ["the learned potential PET-MAD, with D3's dispersion, relaxed 32 placings, and has a work of separation of 2.18 J/m² for this one, against its own bare slabs", "HgPo ends, before relaxing and in one cell of its face, in HgPo, HgPo at 2.2 Å", "YMg ends, before relaxing and in one cell of its face, in YMg, YMg at 2.7 Å"], "other_endings": [], "bonding": "shortest distance across 2.93 Å (Mg–Hg, the film's atom first); contacts within 1.17 times their covalent radii and 0.7 Å of both atoms' shortest: Mg–Hg 4.9 per nm² at 2.93–2.94 Å, Mg–Po 4.9 per nm² at 2.95–3.01 Å, Y–Hg 7.3 per nm² at 3.00–3.25 Å, Y–Po 7.3 per nm² at 3.02–3.19 Å", "structure": {"cell_A": [[4.4, 6.222, 0.0], [-8.8, 6.222, 0.0], [0.0, 0.0, 38.4]], "symbols": "Hg Po Hg Po Hg Po Hg Po Hg Po Hg Po Hg Po Hg Po Hg Po Hg Po Hg Po Hg Po Hg Po Hg Po Hg Po Hg Po Hg Po Hg Po Y Mg Y Mg Y Mg Y Mg Y Mg Y Mg Y Mg Y Mg Y Mg Y Mg Y Mg Y Mg Y Mg Y Mg Y Mg Y Mg Y Mg Y Mg Y Mg Y Mg", "substrate_atoms": 36, "positions_from_the_learned_potential_A": [[-2.22, 9.34, 7.25], [-2.23, 6.23, 7.19], [-4.42, 6.22, 9.28], [-4.42, 9.34, 9.51], [-2.21, 9.33, 11.6], [-2.19, 6.22, 11.59], [-4.4, 6.21, 13.74], [-4.4, 9.34, 13.76], [-2.23, 9.36, 15.82], [-2.18, 6.26, 16.17], [-4.37, 6.21, 18.26], [-4.42, 9.35, 18.39], [2.18, 3.12, 7.25], [-6.63, 6.23, 7.19], [4.38, 6.22, 9.28], [-0.02, 3.11, 9.51], [2.19, 3.11, 11.6], [-6.59, 6.22, 11.59], [-0.0, 0.01, 13.75], [-0.02, 3.12, 13.78], [-6.59, 9.3, 15.83], [-6.61, 6.22, 16.12], [-0.03, 0.04, 18.25], [0.12, 3.13, 18.22], [-2.22, 3.12, 7.25], [2.17, 6.23, 7.19], [-0.02, 6.22, 9.28], [-0.02, 9.34, 9.51], [-2.21, 3.11, 11.6], [2.21, 6.22, 11.59], [-0.0, 6.22, 13.75], [-4.37, 3.11, 13.78], [-2.21, 3.1, 15.92], [2.15, 6.19, 16.18], [-0.01, 6.24, 18.34], [-0.15, 9.36, 18.22], [-2.23, 7.8, 31.04], [1.08, 7.8, 31.21], [-0.03, 6.25, 28.54], [-1.13, 9.36, 28.45], [-2.24, 7.81, 25.83], [1.06, 7.81, 25.83], [-0.03, 6.25, 23.12], [-1.22, 9.2, 23.13], [-2.25, 7.75, 20.09], [1.1, 7.84, 20.54], [2.17, 4.69, 31.04], [-3.32, 10.92, 31.21], [-4.43, 9.36, 28.54], [3.27, 6.25, 28.45], [2.16, 4.7, 25.83], [-3.34, 10.92, 25.83], [-4.42, 9.36, 23.08], [3.19, 6.09, 23.15], [2.22, 4.74, 20.08], [-3.19, 11.11, 20.49], [-4.43, 4.69, 31.04], [-1.12, 4.69, 31.21], [-2.23, 3.14, 28.54], [-3.33, 6.25, 28.45], [-4.44, 4.7, 25.83], [-1.14, 4.7, 25.83], [-2.23, 3.14, 23.23], [-3.24, 6.41, 23.15], [-4.36, 4.65, 20.85], [-1.13, 4.64, 20.54], [-0.03, 1.58, 31.04], [-5.52, 7.8, 31.21], [-6.63, 6.25, 28.54], [1.07, 3.14, 28.45], [-0.04, 1.59, 25.83], [-5.54, 7.81, 25.83], [-6.63, 6.24, 23.23], [1.17, 3.29, 23.12], [-0.08, 1.6, 20.84], [-5.63, 7.59, 20.49]], "relaxed_positions_A": [[-2.22, 9.34, 7.25], [-2.23, 6.23, 7.19], [-4.42, 6.22, 9.28], [-4.42, 9.34, 9.51], [-2.21, 9.33, 11.6], [-2.19, 6.22, 11.59], [-4.41, 6.22, 13.72], [-4.41, 9.34, 13.74], [-2.24, 9.39, 15.79], [-2.17, 6.25, 16.16], [-4.28, 6.2, 18.26], [-4.42, 9.35, 18.46], [2.18, 3.12, 7.25], [-6.63, 6.23, 7.19], [4.38, 6.22, 9.28], [-0.02, 3.11, 9.51], [2.19, 3.11, 11.6], [-6.59, 6.22, 11.59], [0.02, 0.02, 13.72], [-0.02, 3.11, 13.75], [-6.58, 9.29, 15.8], [-6.62, 6.23, 16.24], [-0.14, 0.05, 18.26], [0.17, 3.15, 18.25], [-2.22, 3.12, 7.25], [2.17, 6.23, 7.19], [-0.02, 6.22, 9.28], [-0.02, 9.34, 9.51], [-2.21, 3.11, 11.6], [2.21, 6.22, 11.59], [0.0, 6.23, 13.69], [-4.39, 3.14, 13.75], [-2.21, 3.12, 15.88], [2.12, 6.21, 16.17], [-0.02, 6.24, 18.33], [-0.2, 9.32, 18.25], [-2.21, 7.79, 31.11], [1.09, 7.79, 31.28], [-0.02, 6.24, 28.61], [-1.12, 9.35, 28.52], [-2.22, 7.8, 25.89], [1.08, 7.8, 25.89], [-0.02, 6.24, 23.16], [-1.2, 9.21, 23.17], [-2.25, 7.76, 20.14], [1.09, 7.85, 20.53], [2.19, 4.68, 31.11], [-3.31, 10.9, 31.28], [-4.42, 9.35, 28.61], [3.28, 6.24, 28.52], [2.18, 4.69, 25.89], [-3.32, 10.91, 25.89], [-4.42, 9.35, 23.09], [3.22, 6.09, 23.2], [2.21, 4.71, 20.13], [-3.18, 11.13, 20.46], [-4.41, 4.68, 31.11], [-1.11, 4.68, 31.28], [-2.22, 3.13, 28.61], [-3.32, 6.24, 28.52], [-4.42, 4.69, 25.89], [-1.12, 4.69, 25.89], [-2.22, 3.13, 23.27], [-3.26, 6.39, 23.2], [-4.36, 4.65, 20.84], [-1.12, 4.63, 20.53], [-0.01, 1.57, 31.11], [-5.51, 7.79, 31.28], [-6.62, 6.24, 28.61], [1.08, 3.13, 28.52], [-0.02, 1.57, 25.89], [-5.52, 7.8, 25.89], [-6.62, 6.24, 23.22], [1.16, 3.27, 23.17], [-0.08, 1.6, 20.84], [-5.65, 7.57, 20.46]], "largest_force_eV_per_A": 0.024}, "notes_on_the_results": {"warnings": ["Alone, the slab of HgPo has rearranged, moving an atom of Po by 3.4 Å. Its bare levels are that slab's, and the work is measured against it.", "The method joins the film to the table's slab again only where under 0.5 J/m² of work is left, so this joined cell is the search's own, and may not be the lowest. A lower one would have a higher work, and could have another line-up and dipole.", "The comparison with measurements had each search's own bare slabs and joined cell, so it doesn't test a work that is found this way."]}, "run_times": ["structure search with the learned potential PET-MAD and D3 (76 atoms): 58 s on 16 vCPUs (AMD EPYC).", "r²SCAN+rVV10 relaxation of a slab in our DFT code, 2 runs (36 to 76 atoms): 215 to 485 s each on 16 vCPUs (Intel Xeon).", "r²SCAN+rVV10 single point of a slab in our DFT code, 2 runs (36 to 76 atoms): 202 to 807 s each on 16 vCPUs (Intel Xeon).", "r²SCAN+rVV10 relaxation of a slab in our DFT code (40 atoms): 73 s on 16 vCPUs (Intel Xeon).", "r²SCAN+rVV10 single point of a slab in our DFT code (40 atoms): 32 s on 16 vCPUs (Intel Xeon).", "r²SCAN+rVV10 single point of the table's slab in our DFT code (36 atoms): 223 s on 16 vCPUs (Intel Xeon)."]}